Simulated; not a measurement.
{"formula": "SrB2O2(OH)4", "space_group": "C2/c", "property": "relaxed structure and formation energy", "method": {"name": "r²SCAN", "program": "dft", "known_error": "On oxides and halides in our tests, it missed measured formation enthalpies by 0.07 eV per atom and volumes by 1% on average. Its competing phases and elements may have used any of our builds. Put on one zero, their energies agreed within 0.13 meV per atom in nine of ten, but about one magnetic run in fifty ended in another state."}, "notes": ["A learned potential took the relaxation's first steps, and DFT finished it. No distortion of lower symmetry was looked for, except any that an order of spins or orbitals brings, so the crystal may be unstable against one.", "The hull is built from a list of measured and predicted phases of these elements, in the same method. Most of those were relaxed by a learned potential and then loosely by DFT, which in a few left the potential's cell as it was.", "The formation energy leaves out zero-point energy, which matters with so much hydrogen.", "A label such as H1 counts that element's sites, in the structure's order.", "Our list of phases has no other structure of this formula, so none was compared.", "The gap in r²SCAN is typically 20 to 30% too narrow, by our tests."], "structure": {"cell": {"a": 10.483, "b": 9.872, "c": 4.468, "beta": 90.76}, "sites": [["Sr", "4e", 0, 0.2084, 0.25], ["H", "8f", 0.1204, 0.476, 0.1185], ["H", "8f", 0.2053, 0.2729, 0.767], ["B", "8f", 0.2114, 0.0663, 0.6902], ["O", "8f", 0.146, 0.4199, 0.2898], ["O", "8f", 0.1481, 0.1965, 0.7808], ["O", "8f", 0.1707, 0.0435, 0.3811]], "relaxed_in": "r²SCAN", "before_relaxation": {"source": "a guess, made by putting other elements into another crystal's structure, and relaxing or resizing it with learned potentials", "space_group": "C2/c", "cell": {"a": 10.471, "b": 9.901, "c": 4.478, "beta": 90.16}, "sites": [["Sr", "4e", 0, 0.2061, 0.25], ["H", "8f", 0.1188, 0.4743, 0.1218], ["H", "8f", 0.2039, 0.2724, 0.7606], ["B", "8f", 0.2121, 0.0662, 0.6907], ["O", "8f", 0.1453, 0.4186, 0.2914], ["O", "8f", 0.1476, 0.1956, 0.7809], ["O", "8f", 0.1719, 0.0434, 0.3822]]}}, "values": {"formation_energy_eV_per_atom": -2.072, "energy_above_hull_meV_per_atom": 0, "cohesive_energy_eV_per_atom": 5.19, "band_gap_eV": 6.01, "gap_is_direct": false, "least_direct_gap_eV": 6.18, "density_g_per_cm3": 3.01, "volume_Å3_per_atom": 8.89, "magnetic_order": "none", "dimensions_of_bonding": 3, "is_polar": false, "nearest_neighbours_Å": {"H–O": 0.97, "B–O": 1.45, "Sr–O": 2.48}, "neighbours": {"Sr": "8 O at 2.48 to 2.82 Å [2 more O at 3.49 Å]", "H1": "1 O at 0.98 Å, facing 1 O at 1.82 Å (O–H···O 156°)", "H2": "1 O at 0.97 Å, facing 1 O at 2.33 Å (O–H···O 167°)", "B": "4 O (1 at 1.45, 1 at 1.46 and 2 at 1.50 Å)", "O1": "1 H at 0.98 Å, 1 B at 1.50 Å and 1 Sr at 2.59 Å", "O2": "1 H at 0.97 Å, 1 B at 1.50 Å and 2 Sr at 2.63 and 2.82 Å", "O3": "2 B at 1.45 and 1.46 Å (126° apart) and 1 Sr at 2.48 Å"}, "lowest_mixture_of_other_formulas": [{"formula": "Sr2H3B5O11", "space_group": "C2", "share_of_atoms": 0.462, "formation_energy_eV_per_atom": -2.513}, {"formula": "Sr(OH)2·8H2O", "space_group": "P4/ncc", "share_of_atoms": 0.319, "formation_energy_eV_per_atom": -1.22, "structure_is_from": "the Materials Project"}, {"formula": "SrB2O3(OH)2", "space_group": "P2/c", "share_of_atoms": 0.22, "formation_energy_eV_per_atom": -2.378, "structure_is_by_analogy": true}], "energy_above_that_mixture_meV_per_atom": -1}, "notes_on_the_results": {"notes": ["Through its 8 O, Sr shares edges with 2 Sr and 2 B, and corners with 6 B. Through its 4 O, B shares an edge with 1 Sr, and corners with 3 Sr and 2 B (B–O–B 126°).", "The formation energy is relative to fcc Sr (ferromagnetic in r²SCAN, unlike the real metal; the moments lower that metal by about 8 meV per Sr atom), H₂ molecules, α-rhombohedral B and O₂ molecules.", "The relaxed crystal is itself among the listed phases, one built by analogy with a form of CaH₄B₂O₆.", "No moments survive from a start with parallel spins.", "The band gap is indirect, from a point near k = (0.1, 0, 0.45) to Γ. The least direct gap lies at Γ. Here k is in the reciprocal axes of the conventional cell."]}, "run_times": {"relaxation_and_ground_state": ["The learned potential PET-MAD, first guess at the structure, which DFT may not use (26 atoms): 12 s on 4 vCPUs (AMD EPYC).", "r²SCAN single point (26 atoms, 40 k-points, spin-polarised): 17 s on 4 vCPUs (Intel Xeon).", "r²SCAN single point (26 atoms, 168 k-points): 7 s on 16 vCPUs (Intel Xeon).", "r²SCAN relaxation (26 atoms, 40 k-points, 6 steps): 6 s on 16 vCPUs (Intel Xeon).", "r²SCAN single point with band energies, 3 runs (26 atoms, 40 k-points): from 4 s (bands at 27 k-points) to 17 s (bands at 97 k-points) on 16 vCPUs (Intel Xeon), summing to 26 s.", "Together these used 12 vCPU-minutes."]}}